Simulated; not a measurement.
{"property": "capture of carriers at a defect's level", "host": "4H-SiC", "formula": "SiC", "space_group": "P6_3mc", "defect": "Si on a site of C next to an interstitial N", "symbol": "Si_C–N_i", "level": "(0/-1)", "lies_on": "the quasi-cubic site of C", "method": "Every value is calculated by DFT, and not measured, in our plane-wave PAW DFT code. Each is under its method's name: the screened hybrid HSE06; DD-r²SCAN, which is r²SCAN with a share of 1/ε∞ = 0.151 of unscreened exact exchange; the middle-range hybrid HISS; or plain r²SCAN, whose gap is too narrow. The cell has 160 sites, on r²SCAN's lattice, with a shifted 2×2×2 k-mesh and smooth cutoffs centred on 480 eV (HSE06 and HISS) and 510 eV (DD-r²SCAN and r²SCAN). Each charge's start came from a search of many sites, shapes and spins in r²SCAN and HSE06, on an earlier build, or from further HSE06 relaxations that bettered it. HSE06 relaxed those starts. To find two states that a downhill path joins, one charge's structure is then given the other charge and relaxed. Each method relaxed both states at those spins, and followed each along the line through the minima, with closed shells kept unpolarised. Lower electronic states were searched for at both minima's structures, and not at the other points. The points take a looser SCF tolerance than the default, which moved a test's energy by under 0.2 meV. Where the carrier leaves its orbital on the defect, the difference of the two curves is extended as a straight line. Levels have Kumagai and Oba's correction (Phys. Rev. B 89, 195205), and count from that method's own band edges. The ions beyond the cell are added, as a second vibration that a point charge displaces, to the relaxation energies, Huang–Rhys factors, light, barriers and cross-sections. Cross-sections follow Alkauskas, Yan and Van de Walle (Phys. Rev. B 90, 075202), on each method's anharmonic curves. All take HSE06's electron–phonon coupling with the bands within 26 meV of the edge, uncorrected for the cell's charge, and a point charge's Sommerfeld factor at HSE06's harmonic mean mass. That analysis is by our own code. There is no spin–orbit coupling, dispersion term, vibrational entropy or narrowing of the gap by vibrations.", "lab_check": {"result": "This kind missed most of the marks that were set before it was compared with measurements. Only its levels passed. The figures are HSE06's, mostly for Si, Ge and GaN, and no gate oxide or silicon nitride was checked.", "levels": "Passed in HSE06 and DD-r²SCAN, and missed in the other two. 55 of 57 were found, and missed by 0.13 eV on average (10% of the gap), and by up to 0.67. DD-r²SCAN's missed by 0.13, HISS's by 0.18 and r²SCAN's by 0.28. Differences within a host missed by 0.14 eV, which is 90% of their mean size, though those over 0.2 eV had the right sign in 93% of pairs. The only three in oxides (Ga₂O₃ and ZnO) were all about 0.4 eV too shallow (34 to 71% of their depth). HSE06's gaps of GaN and AlN are 8% too narrow, and the other hybrids' 5 to 16% too wide. Oxides' gaps may be further off.", "relaxation_energies": "Missed. 20 were too large by 0.17 eV on average (53% of the measured mean), as an offset and not a factor, and the other hybrids' were larger still. In GaN about 0.07 eV of that comes from how the measured ones are defined. Changes within a host were good to 28%, and those over 0.1 eV had the right sign in 96% of pairs. Ten phonon energies were 37% too low, largely as they leave out the ions beyond the cell.", "light": "Missed. All 16 energies were too low, by 0.45 eV on average (17%; DD-r²SCAN's missed by 12% and HISS's by 11%) and by up to 1.3 in ZnO, though changes over 0.2 eV within a host all had the right sign. Ten widths in GaN were within 11% on average, but their order was unreliable.", "cross_sections": "Missed badly. 30 of 44 got a value. The 16 that release under three times their relaxation energy were off by a median factor of 10, and by up to 10⁵. The other 14 were off by a median factor of about 6,000, and by up to 10¹⁰ or more, nearly all too low, as were all 7 at attractive centres.", "barriers": "Missed. The cross-sections' own had a value for only 11, which missed by 0.02 eV on average, or as much as their size. Of the 16 classical barriers on the curves, 8 were under 0.1 eV, and the rest were 0.12 to 2.3 eV. So a high barrier or a small cross-section here doesn't show that the real capture is slow."}, "known_error": "A random sample, of 69 levels of 25 defects, was repeated in HSE06 in a cell about twice as large, at one k-point. In gaps over 2 eV the levels moved by 0.3% of the gap on average, the relaxation energies by 1.5% of their mean and the barriers by 5% of theirs. In narrower gaps those were 1.3%, 7% and 27%, the last mostly in a few cases. Cross-sections typically moved under twofold, but at worst by over 10⁵ (in Ge). By the later, fuller set of those repeats, about one in nine distances between the minima, and one in seven Huang–Rhys factors, moved by 10% or more. Searching 26 crossings in all coordinates changed their barriers by about 20% of their mean, and lowered 5 by over 0.1 eV. In a small cell, VASP's HSE06 repeated 172 sums of the two relaxation energies to 0.3% of their mean in the wider gaps, and to 0.5% in the narrower. In one more it ended in another electronic state, and was 55% higher. A barrier that rests on an extended curve is rough. Searching 61 defects again, with three times the random moves, found a lower state at 7 of their 183 stable charges (4%).", "definitions": "Q is the mass-weighted distance along the straight line from the higher charge's minimum (x = 0) to the lower's (x = 1). A charge's relaxation energy is its energy at the other's structure above its own minimum. Its phonon energy is from the cell's curvature along Q about that minimum, and its Huang–Rhys factor counts the phonons in its relaxation. A barrier on the curves is the least classical energy at which the two states meet, with the carrier at its band's edge. Tunnelling or a crossing off the line can make a real activation energy far lower, and a repulsive centre's field adds to it. Marcus's is (released − λ)²/4λ, for the mean relaxation energy λ, where the two are within twofold. A capture is inverted if it releases more than the final charge's relaxation energy. Light's energies are vertical ones, between the level and that band's edge. They're given where they lie in the gap and both charges keep the carrier on the defect, and don't show that it glows. A width is at half height, for a Gaussian. It takes one vibration along the line for all those in the cell, and so is narrower than they would give wherever soft and stiff ones both take part. A cross-section is for direct capture by many phonons alone, into one final structure, and is the coefficient over √(3kT/m), with the density-of-states mass. It leaves out capture through excited or hydrogen-like states, other vibrations, Auger capture and light, so a real one can be far larger. The carrier is taken to be in its band, though many oxides trap holes by themselves. A host's atom between the sites, with an empty site beside it, has sometimes just swung aside by about 1 Å, with its bonds whole. A small v is a vacancy.", "notes_with_values_in_HSE06_unless_they_name_another_method": ["Some of these results are doubtful; see the notes after them."], "band_gap_eV": {"HSE06": 3.14, "DD-r²SCAN": 3.5, "HISS": 3.68, "r²SCAN": 2.61}, "level_above_valence_band_eV": {"HSE06": 2.68, "DD-r²SCAN": 2.91, "HISS": 3.12, "r²SCAN": 2.32}, "distance_between_the_minima_u½Å": {"HSE06": 0.7, "DD-r²SCAN": 0.71, "HISS": 0.72, "r²SCAN": 0.67}, "longest_move_of_an_atom_Å": {"HSE06": 0.07, "DD-r²SCAN": 0.07, "HISS": 0.07, "r²SCAN": 0.07}, "part_of_each_relaxation_energy_from_ions_beyond_the_cell_eV": 0.09, "states": [{"charge": 0, "net_spin_μB": 1, "structure_in_HSE06": "One Si lies on a 4-fold site of C, with 4 Si at 2.16 to 2.21 Å. One N lies 0.80 Å from a 4-fold site of C, with 1 C at 1.38 Å and 2 Si at 1.66 to 1.68 Å. Those two atoms are 3.16 Å apart. Of the host's other atoms, these have drawn apart: Si–C from 1.90 to 2.65 Å.", "relaxation_energy_eV": {"HSE06": 0.32, "DD-r²SCAN": 0.34, "HISS": 0.38, "r²SCAN": 0.3}, "phonon_energy_meV": {"HSE06": 64, "DD-r²SCAN": 65, "HISS": 68, "r²SCAN": 63}, "Huang_Rhys_factor": {"HSE06": 4.4, "DD-r²SCAN": 4.7, "HISS": 5.0, "r²SCAN": 4.1}}, {"charge": -1, "net_spin_μB": 0, "structure_in_HSE06": "One Si lies on a 4-fold site of C, with 4 Si at 2.15 to 2.21 Å and 1 C at 2.77 Å. One N lies 0.85 Å from a 4-fold site of C, with 1 C at 1.41 Å and 2 Si at 1.64 to 1.67 Å. Those two atoms are 3.15 Å apart. Of the host's other atoms, these have drawn apart: Si–C from 1.90 to 2.65 Å.", "relaxation_energy_eV": {"HSE06": 0.32, "DD-r²SCAN": 0.34, "HISS": 0.38, "r²SCAN": 0.29}, "phonon_energy_meV": {"HSE06": 64, "DD-r²SCAN": 65, "HISS": 69, "r²SCAN": 63}, "Huang_Rhys_factor": {"HSE06": 4.4, "DD-r²SCAN": 4.6, "HISS": 4.9, "r²SCAN": 4.0}}], "electron_capture": {"reaction": "Si_C–N_i(0) + e⁻ → Si_C–N_i(-1)", "centre": "neutral", "energy_released_eV": {"HSE06": 0.46, "DD-r²SCAN": 0.59, "HISS": 0.57, "r²SCAN": 0.29}, "barrier_on_the_curves_eV": {"HSE06": 0.02, "DD-r²SCAN": 0.05, "HISS": 0.03, "r²SCAN": 0.0}, "Marcus's_barrier_eV": {"HSE06": 0.01, "DD-r²SCAN": 0.05, "HISS": 0.02, "r²SCAN": 0.0}, "emitted_light_eV": {"HSE06": 0.14, "DD-r²SCAN": 0.25, "HISS": 0.19}, "absorbed_light_that_frees_the_carrier_eV": {"HSE06": 0.78, "DD-r²SCAN": 0.94, "HISS": 0.95, "r²SCAN": 0.59}, "direct_multiphonon_cross_section_at_300_K_cm²": {"HSE06": 1e-15, "DD-r²SCAN": 6.3e-16, "HISS": 8.8e-16, "r²SCAN": 1.2e-15}, "its_range_among_the_hybrids_in_decades": 0.2, "in_HSE06": {"coupling_eV_per_u½Å": 0.035, "coupling_taken_at": "Si_C–N_i(-1)", "Sommerfeld_factor_at_300_K": 1.0, "coefficient_at_300_K_cm³_per_s": 2.1e-08, "cross_section_cm²": {"150 K": 1.4e-15, "450 K": 8.7e-16}, "its_activation_energy_near_300_K_eV": -0.01}}, "hole_capture": {"reaction": "Si_C–N_i(-1) + h⁺ → Si_C–N_i(0)", "centre": "attractive", "energy_released_eV": {"HSE06": 2.68, "DD-r²SCAN": 2.91, "HISS": 3.12, "r²SCAN": 2.32}, "barrier_on_the_curves_eV": {"HSE06": "over 2.5", "DD-r²SCAN": "over 2.5", "HISS": "over 2.5", "r²SCAN": "over 2.5"}, "Marcus's_barrier_eV": {"HSE06": "over 2.5", "DD-r²SCAN": "over 2.5", "HISS": "over 2.5", "r²SCAN": "over 2.5"}, "emitted_light_eV": {"HSE06": 2.36, "DD-r²SCAN": 2.57, "HISS": 2.73, "r²SCAN": 2.01}, "its_width_at_0_K_eV": {"HSE06": 0.38, "DD-r²SCAN": 0.39, "HISS": 0.41, "r²SCAN": 0.37}, "absorbed_light_that_frees_the_carrier_eV": {"HSE06": 3.0, "DD-r²SCAN": 3.25, "HISS": 3.49}, "doubts_on_the_cross_section": "In HSE06 the capture releases over three times its relaxation energy, where one vibration gives far too little, and other routes usually take over. An attractive centre often captures much faster through its hydrogen-like states.", "direct_multiphonon_cross_section_at_300_K_cm²": {"HSE06": "under 1e-24", "DD-r²SCAN": "under 1e-24", "HISS": "under 1e-24", "r²SCAN": "under 1e-24"}, "in_HSE06": {"coupling_eV_per_u½Å": 0.018, "coupling_taken_at": "Si_C–N_i(0)", "Sommerfeld_factor_at_300_K": 13.0}}, "agreement_between_methods": {"the_level_lies": {"in the gap's upper half": "HSE06, DD-r²SCAN, HISS and r²SCAN"}, "the_lower_barrier_on_the_curves_is": {"the electron's": "HSE06, DD-r²SCAN, HISS and r²SCAN"}, "the_electron's_capture_is": {"inverted": "HSE06, DD-r²SCAN and HISS", "not inverted": "r²SCAN"}, "the_hole's_capture_is": {"inverted": "HSE06, DD-r²SCAN, HISS and r²SCAN"}, "range_of_λ_among_the_hybrids_as_percent_of_its_mean": 16}, "atoms_in_HSE06": {"orbital_that_takes_the_carrier": "By Löwdin's projections at x = 0.5 and one k-point, which can make like atoms differ, it has 57% on C1 (mostly p) and 5% on Si6 (mostly p), and 5% on the half of the atoms that is furthest from the defect.", "bonds_and_near_distances_that_change_most_Å_from_0_to_-1": ["Si8–C1 1.798 → 1.752", "Si7–C1 1.797 → 1.754", "N1–C1 1.376 → 1.411", "Si7–C2 1.888 → 1.910", "Si2–N1 1.657 → 1.636", "Si3–Si1 2.173 → 2.152"], "columns": "atom | place at x = 0, in Å from the defect's middle | move to x = 1, in Å | moments at x = 0 and 1, in μB", "nearest_atoms": ["Si1 | -0.48 0.28 1.48 | 0.00 0.00 -0.02 | 0.04 0.00", "N1 | 0.48 -0.28 -1.48 | -0.05 0.02 -0.03 | 0.08 0.00", "C1 | 1.31 -0.74 -0.48 | -0.05 0.03 0.03 | 0.47 0.00", "Si2 | 0.86 -0.50 -3.08 | 0.00 0.00 0.01 | 0.02 0.00", "Si3 | -0.80 0.45 -0.67 | -0.01 0.01 0.00 | 0.05 0.00", "Si4 | -0.56 -1.71 2.34 | 0.01 0.01 -0.01 | 0.00 0.00", "Si5 | 1.20 1.34 2.33 | 0.00 -0.01 -0.01 | 0.01 0.00", "Si6 | -2.27 1.30 2.29 | 0.01 -0.01 0.02 | 0.03 0.00", "Si7 | 1.02 -2.48 -0.12 | 0.01 0.06 -0.02 | 0.05 0.00", "Si8 | 2.68 0.36 -0.12 | -0.04 -0.04 -0.02 | 0.05 0.00", "C2 | -0.56 -3.19 -0.88 | 0.01 0.00 0.00 | 0.00 0.00"]}, "curves_in_HSE06": {"columns": "x | Q in u½Å | the cell's energy in eV above its own minimum, of Si_C–N_i(0) | of Si_C–N_i(-1). Brackets mark a point that the curve leaves out, as one charge's electrons are changing their state there or before it, and a dash one that wasn't obtained.", "points": ["-3.40 | -2.37 | 2.582 | (3.752)", "-2.46 | -1.72 | 1.390 | 2.479", "-1.60 | -1.11 | 0.596 | 1.465", "-0.77 | -0.54 | 0.139 | 0.705", "0.00 | 0.00 | 0.000 | 0.232", "0.25 | 0.17 | 0.015 | 0.131", "0.50 | 0.35 | 0.059 | 0.059", "0.75 | 0.52 | 0.133 | 0.015", "1.00 | 0.70 | 0.236 | 0.000", "1.77 | 1.23 | 0.735 | 0.143", "2.57 | 1.79 | 1.539 | 0.603", "3.39 | 2.36 | 2.642 | 1.400", "4.25 | 2.96 | 4.105 | 2.595"]}, "host_crystal": {"primitive_cell_Å": ["3.0779 0.0000 0.0000", "-1.5390 2.6655 0.0000", "0.0000 0.0000 10.0772"], "supercell_matrix": [[0, 4, 0], [2, -1, -1], [-5, -2, 0]], "nearest_image_Å": 12.3, "means_over_directions_in_r²SCAN": {"optical_permittivity": 6.64, "static_permittivity": 10.0, "mean_longitudinal_optical_phonon_meV": 121}, "masses_of_one_band_and_valley_in_HSE06": {"electron": {"density_of_states": 0.35, "harmonic_mean": 0.34}, "hole": {"density_of_states": 1.6, "harmonic_mean": 0.68}}}, "notes_on_the_results": {"notes_with_values_in_HSE06_unless_they_name_another_method": ["This Si_C–N_i(-1) lies 0.93 eV above the lowest that was found at that charge, and so is metastable. The level between the two charges' lowest states is at 1.75 eV from the valence band's edge."]}, "run_times": ["HSE06 relaxation and search for lower electronic states in our DFT code, 4 runs (161 atoms): 23 to 37 s each on one H100.", "HSE06 in our DFT code: both charges' relaxations, the points of both curves, and the searches for lower electronic states (161 atoms): 202 s on one H100.", "HSE06 relaxation of the perfect supercell, and band edges in the primitive cell, in our DFT code (160 atoms): 14 s on one H200.", "HSE06 electron–phonon couplings with the band edges in our DFT code (161 atoms): 157 s on one H100.", "DD-r²SCAN in our DFT code: both charges' relaxations, the points of both curves, and the searches for lower electronic states (161 atoms): 255 s on one H100.", "DD-r²SCAN relaxation of the perfect supercell, and band edges in the primitive cell, in our DFT code (160 atoms): 15 s on one H200.", "HISS in our DFT code: both charges' relaxations, the points of both curves, and the searches for lower electronic states (161 atoms): 262 s on one H100.", "HISS relaxation of the perfect supercell, and band edges in the primitive cell, in our DFT code (160 atoms): 38 s on one H200.", "r²SCAN in our DFT code: both charges' relaxations, the points of both curves, and the searches for lower electronic states (161 atoms): 2,160 s on 32 vCPUs (AMD EPYC 9755).", "r²SCAN relaxation of the perfect supercell, and band edges in the primitive cell, in our DFT code (160 atoms): 17 s on 32 vCPUs (AMD EPYC)."]}